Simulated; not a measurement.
{"formula": "K3NaBe2F8", "space_group": "P-3m1", "property": "electric field gradients and quadrupole couplings", "method": {"name": "r²SCAN", "program": "dft", "known_error": "In our tests on 74 crystals, 83 quadrupole couplings of various elements lay typically 10% from the measured ones, and within 25% four times in five, though small ones can be far off."}, "notes": ["The gradients are for atoms at rest. Vzz is the tensor's principal value of largest size. A coupling is the size of eQVzz/h, for the isotope's tabulated quadrupole moment Q (Stone, IAEA, INDC(NDS)-0833, 2021). A site's number counts its element's sites in the structure's order.", "The remaining notes are on the crystal's structure and ground state.", "The gap of a halide in r²SCAN is typically 25 to 35% too narrow, by our tests."], "structure": {"cell": {"a": 5.572, "c": 7.141}, "sites": [["K", "1a", 0, 0, 0], ["K", "2d", "1/3", "2/3", 0.3356], ["Na", "1b", 0, 0, 0.5], ["Be", "2d", "1/3", "2/3", 0.7736], ["F", "2d", "1/3", "2/3", 0.9848], ["F", "6i", 0.1831, 0.8169, 0.6903]], "relaxed_in": "r²SCAN", "starting_structure": "a calculated one from the Materials Project"}, "values": {"sites": {"K1": {"Vzz_1e21_V_per_m2": -1.2, "asymmetry": 0.0, "isotope": "39K", "quadrupole_coupling_size_MHz": 1.74, "highest_NQR_line_MHz": 0.872}, "K2": {"Vzz_1e21_V_per_m2": -0.73, "asymmetry": 0.0, "isotope": "39K", "quadrupole_coupling_size_MHz": 1.06, "highest_NQR_line_MHz": 0.532}, "Na": {"Vzz_1e21_V_per_m2": -0.4, "asymmetry": 0.0, "Vzz_axis": "along c", "isotope": "23Na", "quadrupole_coupling_size_MHz": 0.995, "highest_NQR_line_MHz": 0.497}, "Be": {"Vzz_1e21_V_per_m2": -0.22, "asymmetry": 0.0, "isotope": "9Be", "quadrupole_coupling_size_MHz": 0.284, "highest_NQR_line_MHz": 0.142}, "F1": {"Vzz_1e21_V_per_m2": 5.25, "asymmetry": 0.0}, "F2": {"Vzz_1e21_V_per_m2": 5.03, "asymmetry": 0.01}}}, "ground_state": {"method": "r²SCAN", "program": "dft", "energy_above_hull_meV_per_atom": 0, "magnetic_order": "none"}, "run_times": {"this_property": ["r²SCAN single point with electric field gradients (14 atoms, 243 k-points): 11 s on 4 vCPUs (Intel Xeon)."]}}